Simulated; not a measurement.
{"formula": "BiNbSe2", "space_group": "R-3m", "property": "plasma frequency and Fermi velocity", "method": {"name": "r²SCAN", "program": "The DFT code and BoltzTraP2 26.3.1", "known_error": "In our tests on 28 metals, its plasma frequencies missed the measured ones by 13% in the median and were mostly too high, most of all in the magnets Fe and FeSn, at 1.7 and 2.6 times the measured."}, "notes": ["BoltzTraP2 interpolated the bands from 595 irreducible k-points. The sums over the Fermi surface are at 300 K, without spin–orbit coupling. The plasma frequency is Drude's, unscreened. All electrons are taken to have one mean free path λ, which isn't calculated. Correlations that make electrons heavier are left out."], "structure": {"cell": {"a": 3.496, "c": 27.941}, "sites": [["Bi", "3a", 0, 0, 0], ["Nb", "3b", 0, 0, 0.5], ["Se", "6c", 0, 0, 0.1073]], "relaxed_in": "r²SCAN", "starting_structure": "a calculated one from the Alexandria database"}, "values": {"plasma_frequency_eV": 4.81, "rms_fermi_velocity_1e5_m_per_s": 6.26, "resistivity_times_mean_free_path_1e-16_ohm_m2": 15.6, "lowest_plasma_frequency_eV": 2.61, "highest_plasma_frequency_eV": 5.59, "resistivity_times_mean_free_path_along_best_axis_1e-16_ohm_m2": 12.2, "resistivity_times_mean_free_path_along_worst_axis_1e-16_ohm_m2": 34.7}, "ground_state": {"method": "r²SCAN", "program": "dft", "energy_above_hull_meV_per_atom": 123, "magnetic_order": "none"}, "notes_on_the_results": {"notes": ["The plasma frequency is 5.59 eV in the ab plane and 2.61 along c, with a root mean square of 4.81. On their own k-mesh, these sums have 0.56 states per eV and atom at the Fermi level.", "The resistivity times λ is 12.2 × 10⁻¹⁶ Ω m² in the ab plane and 34.7 along c, with a harmonic mean of 15.6."]}, "run_times": {"this_property": ["r²SCAN single point with band energies, 4 runs (4 atoms, 578 k-points): from 7 s (bands at 88 k-points) to 20 s (bands at 320 k-points) on 4 vCPUs (AMD EPYC), summing to 62 s.", "r²SCAN single point with band energies (4 atoms, 578 k-points, bands at 595 k-points): 11 s on 16 vCPUs (AMD EPYC).", "BoltzTraP2, band interpolation and Boltzmann transport, 3 runs (4 atoms, 4 bands): from 8 s (88 irreducible k-points) to 12 s (595 irreducible k-points) on 4 vCPUs (AMD EPYC), summing to 29 s.", "Together these used 9.0 vCPU-minutes."]}}